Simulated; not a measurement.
{"formula": "MgAg6Zn5", "space_group": "Cmmm", "property": "orbital make-up of the electronic states", "method": {"name": "r²SCAN, with Löwdin's projections of the states", "program": "our DFT code", "known_error": "In our tests on 61 crystals, our DFT code and VASP agreed within 0.05 eV on a centre and 1 point on a share nine times in ten, but another choice of orbitals often changes a share by 10 to 60% of itself, and typically moves a centre by 0.1 eV, or by 0.3 for an early metal's d and 0.7 for a metal's p."}, "notes": ["Our DFT code projects the states on free atoms' orbitals, made orthogonal by Löwdin's method, and our own script averages over energy, so counts and shares are approximate.", "A shell's centre is the mean energy of the middle 80% of its filled states, over all its element's atoms, and its marks are the means around their 10% and 90% points. Its count includes its share of the bonds, so a formally empty shell has one too.", "In our tests against measurement (in arXiv:1505.05245 and arXiv:2007.11150), r²SCAN put the d states of Zn and Cd 1.6 to 3.2 eV too high.", "Energies are from the Fermi level, and states are counted down to −12 eV, or −17 for Zn 3d. A shell may have gaps between its marks, so its centre is a mean and needn't be a level. Weight in a distant band can pull a mark far out, and the centre too.", "Densities of states are of both spins, and are converged to about 5%, except beside narrow peaks and in dips. Those at the Fermi level are averaged over about 0.1 eV, so beside a steep edge they take in its tail."], "caution": "Some of these results are doubtful; see the notes after them.", "values": {"filled_shells": {"Ag 4d": {"electrons_per_atom": 9.9, "centre_eV": -5.42, "lower_mark_eV": -6.8, "upper_mark_eV": -4.5}, "Zn 3d": {"electrons_per_atom": 10.0, "centre_eV": -7.81, "lower_mark_eV": -8.1, "upper_mark_eV": -6.9}}, "states_at_the_fermi_level_per_eV_per_atom": 0.23, "mean_states_per_eV_per_atom_in_ranges_from_the_fermi_level": {"−1.5 to 0 eV": 0.27, "−0.3 to 0 eV": 0.23, "0 to 0.3 eV": 0.23, "0 to 1.5 eV": 0.2}, "shares_at_the_fermi_level_percent": {"Ag 4d": 7, "Zn 3d": 1, "the rest": 93}, "states_at_the_fermi_level_per_eV_per_atom_of_its_element": {"Ag 4d": 0.031, "Zn 3d": 0.004}}, "structure": {"cell": {"a": 4.444, "b": 13.312, "c": 6.429}, "sites": [["Mg", "2a", 0, 0, 0], ["Ag", "4l", 0, 0.5, 0.2581], ["Ag", "8n", 0, 0.1713, 0.2534], ["Zn", "2d", 0, 0, 0.5], ["Zn", "4i", 0, 0.3365, 0], ["Zn", "4j", 0, 0.3363, 0.5]], "relaxed_in": "r²SCAN", "starting_structure": "a calculated one from the Alexandria database"}, "ground_state": {"method": "r²SCAN", "program": "our DFT code", "energy_above_hull_meV_per_atom": 16, "magnetic_order": "none"}, "notes_on_the_results": {"notes": ["Within 1.5 eV of the Fermi level the density of states, per eV and atom and averaged over about 0.1 eV, is highest (0.31) at −1.35 eV. Within 1.5 eV of the Fermi level it is lowest (0.17) at +1.45 eV.", "The rest of the states lies in shells that aren't named, such as most elements' outer s, or in no orbital, as between the atoms. At the Fermi level it is so large that the named shells are a poor description. Most metals' empty p shells aren't projected on, so their neighbours' counts and shares take in part of that weight.", "The remaining notes are on the crystal's structure and ground state.", "The crystal's relaxation began in space group C2/m with 12 atoms in the primitive cell, and ended within 0.03 Å of the higher symmetry of space group Cmmm."]}, "run_times": {"this_property": ["Our DFT code, r²SCAN single point with density of states (12 atoms, 486 k-points, 2,560-point k-mesh for the density of states): 1.7 min on 16 vCPUs (Intel Xeon)."]}}